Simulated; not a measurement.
{"formula": "Bi2P4O13", "space_group": "C2/c", "property": "Bader charges", "method": {"name": "r²SCAN, with Bader's analysis of the density", "program": "our DFT code", "known_error": "In our tests on over 100 crystals, our DFT code's and VASP's mean charges of an element differed by 0.01 e in the median, and by about 0.3 e at most, in perchlorates, where our DFT code's match a calculation with all the electrons."}, "notes": ["Sites are numbered by element in the order of the structure's list, and are given only where an element's atoms differ by 0.05 e or more.", "A Bader charge is not an oxidation state: in a salt it's usually smaller, and in an alloy it also counts how the atoms share the space.", "Our own script averages the atoms' charges, and gives any maximum of the density on a bond between two like atoms of a non-metal or metalloid to those atoms.", "The values leave out spin–orbit coupling.", "The remaining notes are on the crystal's structure and ground state.", "With spin–orbit coupling a gap in r²SCAN is usually too narrow, so it needn't be nearer the real one than the gap without."], "values": {"mean_charges_e": {"Bi": 2.22, "P": 3.89, "O": -1.54}, "charges_of_unlike_sites_e": {"O1": -1.6, "O2": -1.53, "O3": -1.61, "O4": -1.5, "O5": -1.51, "O6": -1.51, "O7": -1.52}, "mean_basin_volumes_Å3": {"Bi": 17.8, "P": 2.8, "O": 15.6}}, "structure": {"cell": {"a": 12.035, "b": 6.906, "c": 13.291, "beta": 106.4}, "sites": [["Bi", "8f", 0.1963, -0.0003, 0.0597], ["P", "8f", 0.0105, 0.3569, 0.3632], ["P", "8f", 0.2303, 0.4942, 0.1592], ["O", "4e", 0, 0.267, 0.25], ["O", "8f", 0.0018, 0.1941, 0.4343], ["O", "8f", 0.0966, 0.4994, 0.1569], ["O", "8f", 0.112, 0.4926, 0.3935], ["O", "8f", 0.1999, 0.0061, 0.7272], ["O", "8f", 0.2476, 0.1802, 0.9025], ["O", "8f", 0.249, 0.3276, 0.5988]], "relaxed_in": "r²SCAN", "starting_structure": "a measured one from the Crystallography Open Database"}, "ground_state": {"method": "r²SCAN", "program": "our DFT code", "energy_above_hull_meV_per_atom": 0, "magnetic_order": "none"}, "notes_on_the_results": {"notes": ["The basins leave out 6% of the cell, where the density is under 0.001 electrons per bohr³.", "The remaining notes are on the crystal's structure and ground state.", "Without spin–orbit coupling, a wide gap in r²SCAN of an oxide of Bi is typically within about 10% of the measured edge of absorption."]}, "run_times": {"this_property": ["Our DFT code, r²SCAN single point with Bader charges (38 atoms, 72 k-points): 24 s on 16 vCPUs (AMD EPYC)."]}}